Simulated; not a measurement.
{"formula": "CaPuGe2O7", "space_group": "C2", "property": "orbital make-up of the electronic states", "method": {"name": "r²SCAN+U (U = 1 eV on Pu), with Löwdin's projections of the states", "program": "dft", "known_error": "We haven't tested it with a U on an f shell, and without a U another choice of orbitals often changes a share by 10 to 60% of itself, and typically moves a centre by 0.1 eV, or by 0.3 for an early metal's d and 0.7 for a metal's p."}, "notes": ["The DFT code projects the states on free atoms' orbitals, made orthogonal by Löwdin's method, and our own script averages over energy, so counts and shares are approximate.", "A shell's centre is the mean energy of the middle 80% of its filled states, over all its element's atoms, and its marks are the means around their 10% and 90% points. Its count includes its share of the bonds, so a formally empty shell has one too.", "What a shell has below the lowest energy that is counted, as in the 2s bands of N, O and F, is left out, so its count can be short.", "Energies are from the valence-band top, and states are counted down to −12 eV, or −17 for Ge 4s. A shell may have gaps between its marks, so its centre is a mean and needn't be a level. Weight in a distant band can pull a mark far out, and the centre too.", "The U lowers the filled states of the shell that it acts on and raises the empty ones, so these figures depend on its size.", "In reality the 5f states of Pu are much changed by spin–orbit coupling and by correlation, which are left out, so their figures are only a rough guide.", "The shares of the highest filled and the lowest empty state are means over any states that are degenerate with them. Those within 0.3 eV can differ, since a flatter band nearby can outweigh that state.", "The rest of the states lies in shells that aren't named, such as most elements' outer s, or in no orbital, as between the atoms. Most metals' empty p shells aren't projected on, so their neighbours' counts and shares take in part of that weight.", "The empty d shell of Ca is projected on for the shares, and not for the counts.", "The d shells of Ca and Pu are wide enough to take in part of the neighbours' states, so their weight in the filled states can be too high.", "The remaining notes are on the crystal's structure and ground state.", "r²SCAN+U can choose the wrong magnetic order, or give one to a crystal that really has none."], "caution": "The crystal's structure or ground state is in some doubt; see the notes after the results.", "values": {"filled_shells": {"Pu 6d": {"electrons_per_atom": 1.4, "centre_eV": -3.44, "lower_mark_eV": -5.5, "upper_mark_eV": -1.8}, "Pu 5f": {"electrons_per_atom": 4.7, "centre_eV": -1.3, "lower_mark_eV": -3.1, "upper_mark_eV": -0.2}, "Ge 4s": {"electrons_per_atom": 0.5, "centre_eV": -7.49, "lower_mark_eV": -10.4, "upper_mark_eV": -5.7}, "Ge 4p": {"electrons_per_atom": 1.0, "centre_eV": -4.38, "lower_mark_eV": -5.7, "upper_mark_eV": -2.7}, "O 2p": {"electrons_per_atom": 5.0, "centre_eV": -2.66, "lower_mark_eV": -5.4, "upper_mark_eV": -1.2}}, "shares_within_0.3_eV_of_the_valence_band_top_percent": {"Pu 5f": 61, "O 2p": 34, "the rest": 3}, "shares_within_0.3_eV_of_the_conduction_band_bottom_percent": {"Pu 5f": 91, "O 2p": 6, "the rest": 2}, "shares_of_the_highest_filled_state_percent": {"Pu 5f": 58, "O 2p": 39, "the rest": 3}, "shares_of_the_lowest_empty_state_percent": {"Pu 5f": 92, "O 2p": 5, "the rest": 2}, "other_spins_edge_below_the_valence_band_top_eV": 1.04, "other_spins_edge_above_the_conduction_band_bottom_eV": 0.98, "top_and_bottom_have_opposite_spins": false}, "structure": {"cell": {"a": 7.101, "b": 9.27, "c": 4.955, "beta": 102.38}, "sites": [["Ca", "2a", 0, 0, 0], ["Pu", "2a", 0, 0.6131, 0], ["Ge", "4c", 0.2196, 0.2931, 0.4138], ["O", "2b", 0, 0.245, 0.5], ["O", "4c", 0.1102, 0.8021, 0.2748], ["O", "4c", 0.2093, 0.4518, 0.2221], ["O", "4c", 0.2439, 0.6431, 0.7854]], "relaxed_in": "r²SCAN+U (U = 1 eV on Pu)", "starting_structure": "a calculated one from the Alexandria database"}, "ground_state": {"method": "r²SCAN+U", "program": "dft", "energy_above_hull_meV_per_atom": 60, "magnetic_order": "ferromagnetic", "kind_of_order_is_decided_in_this_method": false}, "notes_on_the_results": {"notes": ["The remaining notes are on the crystal's structure and ground state.", "The ground state's moments on plutonium are the spins alone, without the orbital moments that spin–orbit coupling brings. The real moments on plutonium, and their order, may be quite different, or they may vanish.", "The magnetic order is undecided, since the lowest states are too close to rank with confidence.", "The gap depends on the order: in r²SCAN+U and on the same k-points, another state, with opposed spins and no net moment, has a gap that is 0.11 eV wider.", "An order of the f orbitals strains the crystal by up to 0.5% and shifts atoms by up to 0.06 Å, which is averaged out in the structure that is given.", "The electrons with a U may settle in several states, and this is the lowest that a search found in this cell."]}, "run_times": {"this_property": ["r²SCAN+U single point with density of states, 2 runs (11 atoms, 5×5×5 k-mesh, 1,200-point k-mesh for the density of states, spin-polarised): 3.9 to 5.0 min each on 16 vCPUs (Intel Xeon).", "Of these, the runs added for the analysis of the shells (methods run: r²SCAN+U) used 80 vCPU-minutes.", "Of these, the runs added for the analysis of the band edges (methods run: r²SCAN+U) used 62 vCPU-minutes.", "A calculation may also rest on runs that weren't added for it."]}}